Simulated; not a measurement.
{"formula": "MnCuAl2", "space_group": "P4/mmm", "property": "Bader charges", "method": {"name": "r²SCAN, with Bader's analysis of the density", "program": "our DFT code", "known_error": "In our tests on over 100 crystals, our DFT code's and VASP's mean charges of an element differed by 0.01 e in the median, and by about 0.3 e at most, in perchlorates, where our DFT code's match a calculation with all the electrons."}, "notes": ["A Bader charge is not an oxidation state: in a salt it's usually smaller, and in an alloy it also counts how the atoms share the space.", "Our own script averages the atoms' charges, and gives any maximum of the density on a bond between two like atoms of a non-metal or metalloid to those atoms.", "Electrons between the atoms, as in an electride, count as an atom's unless the density has a maximum there.", "The remaining notes are on the crystal's structure and ground state.", "r²SCAN can give a metal moments that are too large, or that the real one lacks, and can choose the wrong order."], "structure": {"cell": {"a": 2.811, "c": 6.75}, "sites": [["Mn", "1a", 0, 0, 0], ["Cu", "1b", 0, 0, 0.5], ["Al", "2h", 0.5, 0.5, 0.2576]], "relaxed_in": "r²SCAN", "starting_structure": "a calculated one from the Materials Project"}, "values": {"mean_charges_e": {"Mn": -0.54, "Cu": -1.38, "Al": 0.96}, "mean_basin_volumes_Å3": {"Mn": 15.6, "Cu": 17.6, "Al": 10.1}}, "ground_state": {"method": "r²SCAN", "program": "our DFT code", "energy_above_hull_meV_per_atom": 0, "magnetic_order": "antiferromagnetic"}, "run_times": {"this_property": ["Our DFT code, r²SCAN single point with Bader charges (8 atoms, 1,944 k-points, spin-polarised): 23 s on 16 vCPUs (AMD EPYC)."]}}